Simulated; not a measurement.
{"formula": "TbRe2", "space_group": "P6_3/mmc", "property": "relaxed structure and formation energy", "method": {"name": "r²SCAN", "program": "our DFT code", "known_error": "On compounds of trivalent lanthanides with 4f in the core in our tests, it missed measured volumes by 1.5% and five formation enthalpies by 0.1 eV per atom on average. Its competing phases and elements may have used one too. Put on one zero, their energies agreed within 0.13 meV per atom in nine of ten, but about one magnetic run in fifty ended in another state."}, "notes": ["A learned potential took the relaxation's first steps, and DFT finished it. No distortion of lower symmetry was looked for, except any that an order of spins or orbitals brings, so the crystal may be unstable against one.", "The values with spin–orbit coupling rest on a further run, with no atom moved. All the others leave it out. In our tests on six compounds, our DFT code and VASP differed by 0.01 eV per atom on average in the coupling's effect on the formation energy. The coupling's change in the states at the Fermi level is from a coarse mesh of k-points, which in our tests left it up to 0.06 per eV per atom off.", "The hull is built from a list of measured and predicted phases of these elements, in the same method. Most of those were relaxed by a learned potential and then loosely by DFT, which in a few left the potential's cell as it was.", "The states at the Fermi level are averaged over about 0.1 eV.", "A label such as Re1 counts that element's sites, in the structure's order.", "The formation energy is relative to hcp Tb (taken without spin, though weak 5d moments would lower it by about 20 meV per atom) and hcp Re.", "Our list of phases has no other structure of this formula, so none was compared.", "Tb is calculated as trivalent, with its 4f electrons held in the core, so their moment and levels are left out. Its PAW file is pslibrary's, regenerated with an added f projector that was set by agreement with VASP.", "Holding 4f in the core leaves false steps in formation energy from one lanthanide to the next. The energy above the hull mostly cancels these steps. A frozen 4f shell overstates the lanthanides' contraction. In our r²SCAN tests against measured cells, insulators' volumes were typically 2% too large with Pr or Nd and 1 to 2% too small with Dy to Tm, against 0.5% too large with Y, La or Lu.", "Its values with spin–orbit coupling are our DFT code's without it, plus the changes that VASP finds in r²SCAN, since our DFT code can't add it with our PAW files that hold 4f electrons in the core."], "structure": {"cell": {"a": 5.407, "c": 8.814}, "sites": [["Tb", "4f", "1/3", "2/3", 0.0617], ["Re", "2a", 0, 0, 0], ["Re", "6h", 0.8294, 0.6588, 0.25]], "relaxed_in": "r²SCAN", "before_relaxation": {"source": "a calculated one from the Materials Project", "space_group": "P6_3/mmc", "cell": {"a": 5.417, "c": 8.827}, "sites": [["Tb", "4f", "1/3", "2/3", 0.0623], ["Re", "2a", 0, 0, 0], ["Re", "6h", 0.8292, 0.6584, 0.25]]}}, "values": {"formation_energy_eV_per_atom": -0.229, "energy_above_hull_meV_per_atom": 0, "band_gap_eV": 0.0, "states_at_fermi_level_per_eV_per_atom": 0.73, "unenhanced_sommerfeld_coefficient_mJ_per_K2_per_mol_of_atoms": 1.73, "density_g_per_cm3": 15.81, "volume_Å3_per_atom": 18.6, "magnetic_order_without_4f_moments": "none", "formation_energy_with_spin_orbit_eV_per_atom": -0.243, "band_gap_with_spin_orbit_eV": 0.0, "states_at_fermi_level_with_spin_orbit_per_eV_per_atom": 0.73, "dimensions_of_bonding": 3, "is_polar": false, "nearest_neighbours_Å": {"Re–Re": 2.64, "Tb–Re": 3.14}, "neighbours": {"Tb": "12 Re (3 at 3.14 and 9 at 3.17 Å) and 4 Tb (3 at 3.31 and 1 at 3.32 Å)", "Re1": "6 Re at 2.72 Å and 6 Tb at 3.17 Å [icosahedron]", "Re2": "6 Re (2 at 2.64, 2 at 2.72 and 2 at 2.77 Å) and 6 Tb (2 at 3.14 and 4 at 3.17 Å) [icosahedron]"}, "lowest_mixture_of_other_formulas": [{"formula": "Tb6Re23", "space_group": "Fm-3m", "share_of_atoms": 0.841, "formation_energy_eV_per_atom": -0.065, "structure_is_by_analogy": true}, {"formula": "Tb", "share_of_atoms": 0.159}], "energy_above_that_mixture_meV_per_atom": -175}, "notes_on_the_results": {"notes": ["The relaxed crystal is itself among the listed phases, one from the Materials Project, and the Materials Project or the COD lists a sample in its space group.", "No lower state came from starting with parallel spins."]}, "run_times": {"relaxation_and_ground_state": ["The learned potential PET-OMat, first guess at the structure, which DFT may not use (12 atoms): 12 s on 4 vCPUs (Intel Xeon).", "Our DFT code, r²SCAN single point, 5 runs (12 atoms): from 7 s (196 k-points, light settings) to 26 s (196 k-points, spin-polarised, light settings) on 4 vCPUs, summing to 62 s.", "Our DFT code, r²SCAN relaxation (12 atoms, 245 k-points, 4 steps): 20 s on 4 vCPUs (Intel Xeon Platinum 8488C).", "Our DFT code, r²SCAN relaxation (12 atoms, 486 k-points, 4 steps): 21 s on 16 vCPUs (AMD EPYC 7R43).", "Our DFT code, r²SCAN single point with band energies (12 atoms, 320 k-points, bands at 95 k-points): 14 s on 4 vCPUs (AMD EPYC 9R45)."]}}